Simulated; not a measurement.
{"formula": "TlErSe2", "space_group": "R-3m", "property": "Bader charges", "method": {"name": "r²SCAN+rVV10, with Bader's analysis of the density", "program": "our DFT code", "known_error": "In our tests on ten compounds of lanthanides with 4f in the core, our DFT code's charge on the lanthanide was 0.03 to 0.08 e higher than VASP's, and no other element's differed by more."}, "notes": ["A Bader charge is not an oxidation state: in a salt it's usually smaller, and in an alloy it also counts how the atoms share the space.", "Our own script averages the atoms' charges, and gives any maximum of the density on a bond between two like atoms of a non-metal or metalloid to those atoms.", "The values leave out spin–orbit coupling.", "The remaining notes are on the crystal's structure and ground state.", "Er is calculated as trivalent, with its 4f electrons held in the core, so their moment and levels are left out. Its PAW file is pslibrary's, regenerated with an added f projector that was set by agreement with VASP.", "The gap in r²SCAN+rVV10 is typically 20 to 30% too narrow, by our tests.", "With spin–orbit coupling a gap in r²SCAN+rVV10 is usually too narrow, so it needn't be nearer the real one than the gap without.", "The ground state's values with spin–orbit coupling are our DFT code's without it, plus the changes that VASP finds in r²SCAN, since our DFT code can't add it with our PAW files that hold 4f electrons in the core."], "caution": "The crystal's structure or ground state is in some doubt; see the notes after the results.", "values": {"mean_charges_e": {"Tl": 0.58, "Er": 1.89, "Se": -1.23}, "mean_basin_volumes_Å3": {"Tl": 30.1, "Er": 15.6, "Se": 32.9}}, "structure": {"cell": {"a": 4.091, "c": 23.101}, "sites": [["Tl", "3a", 0, 0, 0], ["Er", "3b", 0, 0, 0.5], ["Se", "6c", 0, 0, 0.2346]], "relaxed_in": "r²SCAN+rVV10", "starting_structure": "a calculated one from the Materials Project"}, "ground_state": {"method": "r²SCAN+rVV10", "program": "our DFT code", "energy_above_hull_meV_per_atom": 0, "magnetic_order_without_4f_moments": "none"}, "notes_on_the_results": {"notes": ["The remaining notes are on the crystal's structure and ground state.", "The ground state's band edges weren't searched for again with spin–orbit coupling, so its gap with that may be too wide."]}, "run_times": {"this_property": ["Our DFT code, r²SCAN+rVV10 single point with Bader charges (4 atoms, 392 k-points): 14 s on 4 vCPUs (AMD EPYC)."]}}